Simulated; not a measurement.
{"formula": "CuCo4AlSe8", "space_group": "F-43m", "property": "piezoelectric response", "method": {"name": "r²SCAN, from the Berry phases and stresses of strained cells, the Born charges and the vibrations at Γ, at 0 K", "program": "dft", "known_error": "In our tests of r²SCAN on three crystals like wurtzite, d₃₃ was 2 to 20% from the measured one, and a soft crystal's coefficients, or those whose electrons' and atoms' parts largely cancel, can be much further off."}, "notes": ["The coefficients are the independent ones of one domain, in Voigt's notation, with x along a and y in the plane of a and b. e is for a held strain, and d for a free crystal. Both change sign in the inverted crystal.", "The remaining notes are on the crystal's structure and ground state.", "r²SCAN puts Cu's and Ag's filled d levels too high, so such a compound's gap is typically 0.6 to 1.1 eV too narrow, and can close."], "structure": {"cell": {"a": 10.072}, "sites": [["Cu", "4a", 0, 0, 0], ["Co", "16e", 0.6278, 0.6278, 0.6278], ["Al", "4c", 0.25, 0.25, 0.25], ["Se", "16e", 0.3876, 0.3876, 0.3876], ["Se", "16e", 0.8614, 0.8614, 0.8614]], "relaxed_in": "r²SCAN", "starting_structure": "a guess, made by putting other elements into a structure that a learned potential had relaxed, and scaling its cell"}, "values": {"largest_longitudinal_e_C_per_m2": 0.1, "largest_longitudinal_d_pC_per_N": 0.8, "largest_shear_d_pC_per_N": 1.4, "size_of_hydrostatic_d_pC_per_N": 0.0, "largest_longitudinal_g_mV_m_per_N": 5.6, "largest_thickness_coupling_k2_percent": 0.0, "largest_shear_thickness_coupling_k2_percent": 0.1, "largest_clamped_film_e31f_C_per_m2": 0.08, "largest_harvesting_figure_GPa": 0.05, "e_C_per_m2": {"e14": 0.08}, "d_pC_per_N": {"d14": 1.4}, "elastic_constants_GPa": {"C11": 151, "C12": 71.3, "C44": 58.7}}, "ground_state": {"method": "r²SCAN", "program": "dft", "energy_above_hull_meV_per_atom": 16, "magnetic_order": "none"}, "notes_on_the_results": {"notes": ["The longitudinal e is largest in size along [111], at +0.10 C/m². Of that, 0.00 comes from the electrons with the atoms held, and +0.10 from the atoms' shifts, to which the vibration at 354 cm⁻¹ (76% Al and 19% Se, by kinetic energy) gives +0.15.", "A plate's most nearly longitudinal thickness vibration has a coupling k² of under 0.1%, however the plate is cut. A shear thickness vibration's k² is up to 0.1%, with the normal along [110]. Its motion is along (x, y, z) = (0.00, 0.00, 1.00), with an e of 0.08 C/m² in size and a stiffness at zero field of 58.7 GPa. The static permittivity along that normal is 16.6.", "In a film that its substrate holds in the plane, the transverse coefficient e₃₁,f, which is the charge on its faces for a stretch in the plane, is up to 0.08 C/m² in size, with the film's normal along (x, y, z) = (0.50, 0.50, 0.71). With that normal, e₃₁,f is −0.08 C/m² for a stretch along (x, y, z) = (0.71, −0.71, 0.00), against −0.06 for one across that. Of the −0.08, 0.00 comes from the electrons with the atoms held, and −0.08 from the atoms' shifts, to which the vibration at 354 cm⁻¹ (76% Al and 19% Se, by kinetic energy) gives −0.13. The harvesting figure e₃₁,f²/ε is under 0.1 GPa.", "In size, the largest longitudinal d is 0.8 pC/N, along [111]. The largest voltage coefficient g of a plate with electrodes on its faces, which is d over the free crystal's permittivity, both along its normal, is 5.6 mV m/N, along [111]. The largest shear coefficient of any cut is 1.4 pC/N in size, with the field along [001], and the shear in the plane normal to the field. The crystal isn't polar, so an equal pressure on all sides gives no polarisation."]}, "run_times": {"this_property": ["r²SCAN DFPT Γ-point phonons, permittivity and Born charges with their ground state (14 atoms, 5×5×5 k-mesh, further k-points of its own for the field's response): 94 s on 16 vCPUs (Intel Xeon).", "r²SCAN single point with Berry-phase polarisation (14 atoms, 7×7×7 k-mesh): 42 s on 4 vCPUs (Intel Xeon).", "r²SCAN single point with Berry-phase polarisation, 2 runs (14 atoms, 7×7×7 k-mesh): 32 to 39 s each on 16 vCPUs (Intel Xeon).", "Together these used 47 vCPU-minutes."]}}